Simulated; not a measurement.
{"material": "amorphous Ni₆₅Ta₃₀B₅", "nominal_atomic_percent": {"B": 5.0, "Ni": 65.0, "Ta": 30.0}, "how_its_cells_were_made": "The learned potential PET-MAD-S 1.6 cooled 6 melts of about 100 atoms (starting temperature 4300 to 4400 K) at 120 K/ps, with its pressure corrected to DFT's, to 45% of their starting temperature, and then to 300 K in a few ps. VASP, in r²SCAN at one k-point, without spin, then relaxed each glass's atoms and volume at 0 K. So fast a quench leaves more disorder than a real glass has, and the composition may really crystallise or unmix.", "cell": "Number 5 of 6. One cell's values scatter about the glass's.", "atoms_in_the_cell": {"B": 5, "Ni": 63, "Ta": 29}, "structure": {"method": "A learned potential's quench, relaxed in r²SCAN by VASP.", "cubic_cell_side_angstrom": 10.672, "positions_angstrom": {"B": [[7.2, 6.86, 4.97], [8.48, 1.34, 5.85], [5.69, 5.34, 9.16], [10.02, 5.53, 9.74], [8.75, 6.2, 8.74]], "Ni": [[7.71, 5.02, 4.72], [7.05, 7.06, 9.42], [0.56, 9.8, 0.46], [7.75, 3.34, 6.46], [3.69, 0.7, 7.02], [9.72, 4.94, 6.31], [3.25, 8.17, 6.02], [9.95, 2.6, 6.68], [2.45, 10.44, 1.65], [6.74, 0.98, 0.09], [3.88, 8.57, 1.6], [8.89, 7.22, 6.14], [5.61, 0.82, 8.55], [6.51, 3.17, 1.3], [3.56, 3.98, 3.75], [0.33, 2.39, 8.93], [3.66, 7.13, 3.67], [4.31, 9.27, 8.18], [8.65, 2.43, 0.06], [0.21, 8.65, 6.84], [10.51, 6.53, 7.95], [9.35, 7.39, 10.36], [4.84, 6.78, 7.79], [9.92, 5.18, 3.94], [10.61, 0.01, 8.96], [0.06, 10.63, 2.7], [4.51, 10.59, 10.64], [2.68, 8.92, 10.14], [5.61, 5.65, 0.5], [3.7, 9.76, 3.7], [10.43, 3.94, 0.21], [6.18, 2.85, 3.69], [8.73, 2.84, 4.46], [8.22, 4.43, 2.39], [6.99, 0.64, 4.55], [7.33, 8.83, 5.08], [5.51, 4.4, 5.41], [6.74, 9.61, 9.33], [9.91, 0.16, 6.68], [4.75, 4.35, 7.67], [6.52, 8.27, 7.27], [9.25, 4.09, 8.48], [4.34, 1.29, 4.59], [10.6, 1.34, 4.64], [6.32, 9.45, 1.0], [4.2, 3.94, 1.48], [10.27, 3.02, 2.64], [1.28, 5.84, 9.9], [2.0, 9.72, 7.74], [3.28, 3.09, 5.95], [8.57, 7.14, 3.6], [3.18, 2.71, 8.29], [1.69, 5.71, 3.43], [3.18, 1.85, 1.01], [1.8, 3.73, 2.05], [7.99, 9.78, 2.77], [5.37, 7.11, 5.41], [9.81, 8.43, 1.98], [3.7, 5.46, 9.56], [0.5, 8.43, 9.25], [7.41, 10.56, 6.84], [6.86, 3.39, 8.71], [1.12, 7.59, 0.73]], "Ta": [[3.04, 6.14, 1.35], [7.91, 4.89, 10.52], [8.18, 1.57, 2.4], [0.92, 3.73, 4.83], [10.35, 5.85, 1.68], [5.78, 5.4, 3.05], [2.46, 0.65, 9.51], [7.08, 5.6, 7.2], [5.8, 8.43, 3.22], [5.18, 0.85, 2.27], [3.32, 5.59, 5.73], [8.42, 1.37, 8.49], [4.88, 7.85, 10.14], [2.18, 1.57, 3.35], [2.16, 3.63, 10.34], [7.54, 7.26, 1.38], [1.5, 8.41, 2.95], [5.15, 9.88, 5.8], [0.7, 6.74, 5.44], [4.98, 2.74, 10.07], [2.39, 7.22, 8.13], [8.78, 8.77, 8.14], [8.8, 10.05, 0.26], [1.72, 10.0, 5.19], [9.65, 9.36, 4.65], [0.33, 1.54, 0.74], [5.72, 2.17, 6.54], [1.33, 4.44, 7.58], [1.43, 1.53, 6.74]]}}, "density": {"method": "The volume that VASP's r²SCAN gave after the learned potential's quench.", "known_error": "Against 31 measured amorphous metals it was 3% high on average, and its root-mean-square error in a change was 9%.", "g_per_cm3": 12.3}, "resistivity": {"method": "Calculated by the Kubo–Greenwood formula, in r²SCAN without spin, by our plane-wave PAW DFT code, at 500 eV on a shifted 3×3×3 mesh. The formula's delta function is broadened to a half-width of 0.1 eV at 1/e of its height. The conductivity is averaged over the axes. The structure is VASP's relaxed one, with no thermal motion, so the temperature enters only by the Fermi function. Spin–orbit coupling, localisation beyond the cell, and a real sample's impurities, voids and surfaces are left out.", "known_error": "It narrowly missed our bar on 93 measured amorphous metals with under 40% of Mn, Fe and Co. It was about 10% low on average, and the root-mean-square error of the logarithm was 26% (32% among films), against 53% for one constant. By a split made afterwards, the 71 that are based on transition metals give 21% against 28%, with 83% of clearly different pairs in the right order, where our bar is 85%. All ten that measure over 300 µΩ cm came out at 0.4 to 0.7 of that. Only one of the 93 held nitrogen, and none was a boride or phosphide of an early transition metal.", "at_300_k_microohm_cm": 161.0, "at_other_broadenings_microohm_cm": {"0.05 eV": 170.0, "0.2 eV": 157.0, "0.4 eV": 159.0}, "notes_on_the_results": {"cautions": ["Among the checked alloys that were calculated at 100 to 200 µΩ cm, one constant did as well as this method (22%), so a small difference from another such alloy may not be real."]}}, "density_of_states": {"method": "Our sums over the same levels, in r²SCAN without spin, by our plane-wave PAW DFT code, each broadened by exp(−x²/s²) with s = 0.15 eV, and counting both spins.", "known_error": "It wasn't checked against measurements. A measured Sommerfeld coefficient is larger than the bare one, by the electrons' coupling to vibrations and spins.", "at_the_fermi_level_per_ev_and_atom": 0.73}, "run_times": ["r²SCAN ground state and Kubo–Greenwood sums in our DFT code (97 atoms): 263 s on 16 vCPUs (AMD EPYC)."]}